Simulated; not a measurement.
{"formula": "FeIr4Ga3", "space_group": "P4/mmm", "property": "plasma frequency and Fermi velocity", "method": {"name": "r²SCAN", "program": "The DFT code and BoltzTraP2 26.3.1", "known_error": "In our tests on 28 metals, its plasma frequencies missed the measured ones by 13% in the median and were mostly too high, most of all in the magnets Fe and FeSn, at 1.7 and 2.6 times the measured."}, "notes": ["BoltzTraP2 interpolated the bands from 1152 irreducible k-points. The sums over the Fermi surface are at 300 K, without spin–orbit coupling. The plasma frequency is Drude's, unscreened. All electrons are taken to have one mean free path λ, which isn't calculated. Correlations that make electrons heavier are left out.", "These are the figures of the magnetic order that is given, and can change much with that order.", "The remaining notes are on the crystal's structure and ground state.", "r²SCAN puts the magnetic metals Cr, Fe and Co too low in energy beside many of their compounds, so one that has been made can seem unstable, most of all where that element is among its competing phases.", "r²SCAN can give a metal moments that are too large, or that the real one lacks, and can choose the wrong order."], "caution": "The crystal's structure or ground state is in some doubt; see the notes after the results.", "values": {"plasma_frequency_eV": 3.86, "rms_fermi_velocity_1e5_m_per_s": 4.06, "resistivity_times_mean_free_path_1e-16_ohm_m2": 20.6, "lowest_plasma_frequency_eV": 3.62, "highest_plasma_frequency_eV": 3.98, "resistivity_times_mean_free_path_along_best_axis_1e-16_ohm_m2": 19.4, "resistivity_times_mean_free_path_along_worst_axis_1e-16_ohm_m2": 23.4, "spin_polarisation_of_current_percent": 67}, "structure": {"cell": {"a": 4.287, "c": 5.984}, "sites": [["Fe", "1a", 0, 0, 0], ["Ir", "4i", 0, 0.5, 0.2507], ["Ga", "1b", 0, 0, 0.5], ["Ga", "1c", 0.5, 0.5, 0], ["Ga", "1d", 0.5, 0.5, 0.5]], "relaxed_in": "r²SCAN", "starting_structure": "a calculated one from the Alexandria database"}, "ground_state": {"method": "r²SCAN", "program": "dft", "energy_above_hull_meV_per_atom": 6, "magnetic_order": "ferromagnetic", "kind_of_order_is_decided_in_this_method": false}, "notes_on_the_results": {"notes": ["The plasma frequency is 3.98 eV in the ab plane and 3.62 along c, with a root mean square of 3.86.", "The resistivity times λ is 19.4 × 10⁻¹⁶ Ω m² in the ab plane and 23.4 along c, with a harmonic mean of 20.6.", "The mean plasma frequency is 3.53 eV for the majority spin and 1.57 eV for the minority spin, which add in squares. In these sums the two spins have 0.13 and 0.34 states per eV and atom, with root-mean-square velocities of 7.00 and 1.94 × 10⁵ m/s. With one relaxation time, the current's spin polarisation is 67%, in favour of the majority spin.", "The remaining notes are on the crystal's structure and ground state.", "The magnetic order is undecided, since the lowest states are too close to rank with confidence."]}, "run_times": {"this_property": ["r²SCAN single point with band energies, 8 runs (8 atoms, 768 k-points, spin-polarised): from 11 s (bands at 75 k-points) to 25 s (bands at 320 k-points) on 16 vCPUs (AMD EPYC), summing to 2.5 min.", "BoltzTraP2, band interpolation and Boltzmann transport, 4 runs (8 atoms, 18 bands): from 36 s (75 irreducible k-points) to 48 s (1,152 irreducible k-points) on 4 vCPUs (AMD EPYC), summing to 2.7 min.", "Together these used 51 vCPU-minutes."]}}